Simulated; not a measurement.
{"formula": "Mg2RuSi2", "space_group": "C2/m", "property": "optical response and colour of a metal", "method": {"name": "r²SCAN", "program": "dft", "known_error": "In our tests on 21 metals, its reflectance near 633 nm missed the measured one by 4 percentage points in the median, but by 19 to 28 in copper, TiN and AuAl₂, and in an earlier test by 38 in VN."}, "notes": ["The spectrum is that of independent particles, without local fields or spin–orbit coupling. The free electrons' damping isn't calculated, but taken as 0.1 eV. The transitions between bands are smeared by 0.1 eV, and their lifetimes, which would smooth peaks and dips, are left out.", "A reflectance is a flat surface's at normal incidence, and the colour is that of its mirror reflection in daylight. They and ε are means over polarisations. The film is free-standing and has that mean ε, and the sunlight is AM1.5G. The sphere is far smaller than the wavelength, and a value for a range is a mean over photon energy. The dip is the lowest clear local minimum from 390 to 750 nm, and its place is only rough.", "The lowest plasmon is taken as the first energy at which ε₁ rises through zero with an ε₂ under 2, or under 5 if that zero is sharp. The strongest peak of energy loss can lie far higher. Over 8 eV ε₁ often grazes zero, so the plasmon can be many eV wide, and another zero could have counted. Its energy hasn't been tested against measurement."], "values": {"unscreened_plasma_energy_of_free_electrons_eV": 3.65, "least_unscreened_plasma_energy_over_polarisations_eV": 3.14, "polarisation_of_plasmon_and_onset": "in the direction in which the crystal conducts best", "lowest_plasmon_eV": 17.52, "interband_onset_eV": null, "reflectance_percent": {"450 nm": 46, "550 nm": 45, "633 nm": 47, "650 nm": 47}, "permittivity_at_633_nm": {"ε1": 2.8, "ε2": 16}, "dip_in_reflectance": {"wavelength_nm": 490, "reflectance_percent": 44}, "interband_ε2": {"0.5 eV": 72, "0.75 eV": 40, "1 eV": 25, "1.25 eV": 20, "1.5 eV": 17, "2 eV": 15, "3 eV": 15, "5 eV": 8.1}, "colour_CIELAB": {"L*": 73, "a*": 2, "b*": 0, "C*": 2}, "sunlight_absorbed_by_an_opaque_piece_percent": 46, "daylight_through_a_10_nm_film_percent": 30, "width_of_hyperbolic_range_eV": 0.0, "absorption_of_a_small_sphere_in_water_um2_per_um3": {"400 to 700 nm": 15, "700 to 1350 nm": 7.3}, "mean_interband_ε2_from_800_to_2500_nm": 31}, "structure": {"cell": {"a": 9.853, "b": 4.043, "c": 9.606, "beta": 118.5}, "sites": [["Mg", "4i", 0.0081, 0, 0.1786], ["Mg", "4i", 0.1957, 0, 0.6112], ["Ru", "4i", 0.2745, 0, 0.1307], ["Si", "4i", 0.3607, 0, 0.9392], ["Si", "4i", 0.4975, 0, 0.6208]], "relaxed_in": "r²SCAN", "starting_structure": "a calculated one from the Alexandria database"}, "ground_state": {"method": "r²SCAN", "program": "dft", "energy_above_hull_meV_per_atom": 30, "magnetic_order": "none"}, "notes_on_the_results": {"notes": ["The free electrons' plasma energy is 3.65 eV (4.2 along b, 3.6 nearly perpendicular to the bc plane and 3.1 at 5° from c). The plasmon is given for light polarised in the direction in which the crystal conducts best. That polarisation's ε₁ first rises through zero at 1.72 eV, but with an ε₂ of 16 that is too damped to count as a plasmon. The lowest zero that is sharp, or has little loss, is the plasmon at 17.52 eV.", "For light polarised in the direction in which the crystal conducts best, the ε₂ of the transitions between bands is already over 1 at 0.3 eV, the lowest energy that is looked at, so no onset is given. A clear window, in which it stays under 1 just above the plasmon, is looked for only where the plasmon lies under 5 eV.", "At 633 nm, depending on the polarisation, the reflectance runs from 43 to 49%, a contrast of 6 points.", "The absorption of a small sphere of it in water has no strong, clear peak between 0.5 and 5 eV, but rises to 64 μm² per μm³ by 5 eV. The sphere's plasmon needs ε₁ near −3.5 and a small ε₂.", "From 2.33 eV to 4.03 eV, ε₁ is negative for one polarisation and positive for another, and that is the widest of several such stretches. But to count as hyperbolic it has to be larger in size than ε₂ in both, and no such range is 0.05 eV wide. Within that stretch it comes nearest at 3.66 eV, where ε is −3.7 + 16i at 14° from c and 3.3 + 14i at 14° from a."]}, "run_times": {"this_property": ["r²SCAN single point with independent-particle optics (10 atoms, 450 k-points, 107 bands, k·p interpolation between the k-points): 40 s on 16 vCPUs (AMD EPYC)."]}}